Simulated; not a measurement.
{"formula": "CdSe2O5", "space_group": "C2/c", "property": "lattice thermal conductivity", "of": {"temperature_K": 300}, "method": {"name": "harmonic phonons by finite displacements in r²SCAN", "program": "Our DFT code for the forces and phonopy 4.13 for the interpolation, with our own scripts for the force constants and sums", "known_error": "In our tests of r²SCAN, 11 of 136 crystals with a measured structure had an imaginary mode, and in 7 crystals whose lowest mode was at 20i to 73i cm⁻¹, VASP's lay within 9 cm⁻¹ of it."}, "notes": ["Wavevectors q are in the reciprocal axes of the conventional cell. After ≡ comes the shortest equivalent one.", "The remaining notes are on the crystal's structure and ground state.", "The gap in r²SCAN is typically 20 to 30% too narrow, by our tests."], "caution": "Some of these results are doubtful; see the notes after them.", "values": {"conductivity_W_per_m_K": null}, "structure": {"cell": {"a": 8.116, "b": 11.36, "c": 6.063, "beta": 119.63}, "sites": [["Cd", "4e", 0, 0.0869, 0.25], ["Se", "8f", 0.1449, 0.3576, 0.1197], ["O", "4e", 0, 0.4149, 0.25], ["O", "8f", 0.1596, 0.0657, 0.6826], ["O", "8f", 0.2002, 0.2212, 0.2302]], "relaxed_in": "r²SCAN", "starting_structure": "a measured one from the Crystallography Open Database"}, "ground_state": {"method": "r²SCAN", "program": "our DFT code", "energy_above_hull_meV_per_atom": 0, "magnetic_order": "none"}, "notes_on_the_results": {"notes": ["No conductivity was calculated, since the Boltzmann equation needs every phonon to be real.", "There are imaginary modes at 2 of the 6 wavevectors that were calculated. The lowest calculated mode is 33i cm⁻¹ at the zone-boundary point q = (1, 0, 0) ≡ (0, 1, 0). It has 61% of its kinetic energy on O and 30% on Cd. O moves furthest. So the crystal would distort at 0 K, unless zero-point motion prevents it. Heat can make such a structure stable, which harmonic phonons can't show."]}, "run_times": {"this_property": ["Our DFT code, r²SCAN single point, 27 runs (16 atoms, 48 k-points): 16 to 27 s each on 4 vCPUs (AMD EPYC), summing to 11 min.", "Our DFT code, r²SCAN single point, 85 runs (32 atoms, 24 k-points): 12 to 20 s each on 16 vCPUs (AMD EPYC), summing to 21 min.", "Our DFT code, r²SCAN DFPT permittivity and Born charges with their ground state (16 atoms, 45 k-points, further k-points of its own for the field's response): 16 s on 16 vCPUs (AMD EPYC).", "phonopy, phonon spectrum and thermal properties from given force constants (16 atoms): 5 s on 4 vCPUs (AMD EPYC).", "phonopy, phonon density of states from given force constants (16 atoms): 2 s on 4 vCPUs (AMD EPYC).", "Together these used 6.4 vCPU-hours."]}}